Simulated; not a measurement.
{"formula": "Rh4PdPt2", "space_group": "R-3m", "property": "orbital make-up of the electronic states", "method": {"name": "r²SCAN, with Löwdin's projections of the states", "program": "our DFT code", "known_error": "In our tests on 61 crystals, our DFT code and VASP agreed within 0.05 eV on a centre and 1 point on a share nine times in ten, but another choice of orbitals often changes a share by 10 to 60% of itself, and typically moves a centre by 0.1 eV, or by 0.3 for an early metal's d and 0.7 for a metal's p."}, "notes": ["Our DFT code projects the states on free atoms' orbitals, made orthogonal by Löwdin's method, and our own script averages over energy, so counts and shares are approximate.", "A shell's centre is the mean energy of the middle 80% of its filled states, over all its element's atoms, and its marks are the means around their 10% and 90% points. Its count includes its share of the bonds, so a formally empty shell has one too.", "Energies are from the Fermi level, and states are counted down to −12 eV. A shell may have gaps between its marks, so its centre is a mean and needn't be a level. Weight in a distant band can pull a mark far out, and the centre too.", "Densities of states are of both spins, and are converged to about 5%, except beside narrow peaks and in dips. Those at the Fermi level are averaged over about 0.1 eV, so beside a steep edge they take in its tail.", "The rest of the states lies in shells that aren't named, such as most elements' outer s, or in no orbital, as between the atoms. Most metals' empty p shells aren't projected on, so their neighbours' counts and shares take in part of that weight.", "These states are calculated without spin–orbit coupling, which would split Pt 5d.", "The remaining notes are on the crystal's structure and ground state.", "The magnetic orders were compared without spin–orbit coupling, which is strong on Rh, and can change which is lowest."], "caution": "The crystal's structure or ground state is in some doubt; see the notes after the results.", "structure": {"cell": {"a": 2.728, "c": 46.787}, "sites": [["Rh", "6c", 0, 0, 0.1439], ["Rh", "6c", 0, 0, 0.2857], ["Pd", "3a", 0, 0, 0], ["Pt", "6c", 0, 0, 0.429]], "relaxed_in": "r²SCAN", "starting_structure": "a calculated one from the Alexandria database"}, "values": {"filled_shells": {"Rh 4d": {"electrons_per_atom": 8.2, "centre_eV": -2.87, "lower_mark_eV": -5.4, "upper_mark_eV": -0.6}, "Pd 4d": {"electrons_per_atom": 9.2, "centre_eV": -3.1, "lower_mark_eV": -5.2, "upper_mark_eV": -0.7}, "Pt 5d": {"electrons_per_atom": 8.9, "centre_eV": -3.87, "lower_mark_eV": -6.3, "upper_mark_eV": -1.0}}, "states_at_the_fermi_level_per_eV_per_atom": 1.46, "mean_states_per_eV_per_atom_in_ranges_from_the_fermi_level": {"−1.5 to 0 eV": 1.29, "−0.3 to 0 eV": 1.41, "0 to 0.3 eV": 1.65, "0 to 1.5 eV": 0.84}, "shares_at_the_fermi_level_percent": {"Rh 4d": 62, "Pt 5d": 24, "Pd 4d": 10, "the rest": 4}, "states_at_the_fermi_level_per_eV_per_atom_of_its_element": {"Rh 4d": 1.59, "Pd 4d": 1.01, "Pt 5d": 1.21}}, "ground_state": {"method": "r²SCAN", "program": "our DFT code", "energy_above_hull_meV_per_atom": 50, "magnetic_order": "ferromagnetic", "kind_of_order_is_decided_in_this_method": false}, "notes_on_the_results": {"notes": ["Within 1.5 eV of the Fermi level the density of states, per eV and atom and averaged over about 0.1 eV, is highest (1.71) at +0.25 eV. Within 1.5 eV of the Fermi level it is lowest (0.24) at the upper end of that range.", "The remaining notes are on the crystal's structure and ground state.", "The magnetic order is undecided, since the lowest states are too close to rank with confidence. DFT often gives a metal weak moments that the real one lacks, so this one's may not be real."]}, "run_times": {"this_property": ["Our DFT code, r²SCAN single point with density of states, 2 runs (7 atoms, 28×28×28 k-mesh for the density of states, spin-polarised): 2.4 min (15×15×15 k-mesh) and 5.0 min (23×23×23 k-mesh) on 16 vCPUs (AMD EPYC)."]}}